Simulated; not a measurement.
{"formula": "Y7Pd2S2", "space_group": "Imm2", "property": "magnetic ground state among collinear orders", "method": {"name": "r²SCAN", "program": "dft", "known_error": "On metals with no moment on V to Ni or in an f shell in our tests, it told rightly whether a magnet has a net moment or is an antiferromagnet in 4 of 7, gave moments to 7 of 18 that have no magnetic order, and made weak magnets' moments several times too large. Its competing phases and elements may have used any of our builds. Put on one zero, their energies agreed within 0.13 meV per atom in nine of ten, but about one magnetic run in fifty ended in another state."}, "notes": ["The moments are spins alone, and a site's is that within a sphere whose radius is about 0.4 of its atom's shortest bond.", "A label such as Y2 counts that element's sites, in the structure's order.", "The polarisation is averaged over about 0.1 eV."], "caution": "Some of these results are doubtful; see the notes after them.", "structure": {"cell": {"a": 3.839, "b": 15.088, "c": 9.399}, "sites": [["Y", "2a", 0, 0, 0], ["Y", "4d", 0, 0.1168, 0.3836], ["Y", "4d", 0, 0.3155, 0.5952], ["Y", "4d", 0, 0.3723, 0.2299], ["Pd", "4d", 0, 0.2388, 0.8925], ["S", "2a", 0, 0, 0.6245], ["S", "2b", 0, 0.5, 0.7352]], "relaxed_in": "r²SCAN", "starting_structure": "a calculated one from the Open Quantum Materials Database"}, "values": {"magnetic_order": "ferromagnetic", "kind_of_order_is_decided_in_this_method": false, "net_moment_μB_per_formula_unit": 0.78, "magnetisation_T": 0.034, "site_moments_μB": {"Y2": 0.06, "Y3": 0.04, "Y4": 0.03}, "spin_polarisation_at_fermi_level_percent": 14}, "ground_state": {"method": "r²SCAN", "program": "dft", "energy_above_hull_meV_per_atom": 79}, "notes_on_the_results": {"notes": ["The magnetic order is undecided, since a rougher run with opposed spins, which are slight within the atomic spheres, ended near or below parallel spins and wasn't followed up. The values are for the lowest of the other states. DFT often gives a metal weak moments that the real one lacks, so this one's may not be real.", "No state is clearly lower than this one, of those found from seven collinear starts. One rougher run, whose opposed spins are slight within the atomic spheres, ended 1.1 meV per magnetic atom below parallel spins, and isn't counted among the other states. The atoms that count as magnetic here are 6/7 of the Y."]}}